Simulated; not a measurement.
{"formula": "RbGeTe3", "space_group": "P-1", "property": "electric field gradients and quadrupole couplings", "method": {"name": "r²SCAN+rVV10", "program": "dft", "known_error": "In our tests on 74 crystals, 83 quadrupole couplings of various elements lay typically 10% from the measured ones, and within 25% four times in five, though small ones can be far off."}, "notes": ["The gradients are for atoms at rest. Vzz is the tensor's principal value of largest size. A coupling is the size of eQVzz/h, for the isotope's tabulated quadrupole moment Q (Stone, IAEA, INDC(NDS)-0833, 2021). A site's number counts its element's sites in the structure's order.", "Spin–orbit coupling is left out, which can move the gradients at and beside Te. In our tests it moved some heavy elements' by next to nothing, and Bi's in Bi₂Se₃ by over half.", "The remaining notes are on the crystal's structure and ground state.", "The crystal lies 8 meV per atom above another structure of this formula, one built by analogy with a form of CsSiTe₃, in space group Cc.", "Without spin–orbit coupling, a narrow gap in r²SCAN+rVV10 of a compound of Sb, Te, Hg or Tl can be too wide as well as too narrow."], "values": {"sites": {"Rb": {"Vzz_1e21_V_per_m2": 2.08, "asymmetry": 0.39, "Vzz_axis": "at 86° to its shortest bond (to Te)", "isotope": "87Rb", "quadrupole_coupling_size_MHz": 6.71, "highest_NQR_line_MHz": 3.44}, "Ge": {"Vzz_1e21_V_per_m2": -5.46, "asymmetry": 0.65, "isotope": "73Ge", "quadrupole_coupling_size_MHz": 25.9, "highest_NQR_line_MHz": 4.16}, "Te1": {"Vzz_1e21_V_per_m2": -71.6, "asymmetry": 0.42}, "Te2": {"Vzz_1e21_V_per_m2": -56.4, "asymmetry": 0.52}, "Te3": {"Vzz_1e21_V_per_m2": 56.8, "asymmetry": 0.27}}}, "structure": {"cell": {"a": 7.327, "b": 7.698, "c": 8.01, "alpha": 103.85, "beta": 115.27, "gamma": 102.32}, "sites": [["Rb", "2i", 0.222, 0.2056, 0.3229], ["Ge", "2i", 0.1453, 0.4396, 0.881], ["Te", "2i", 0.2169, 0.6208, 0.6657], ["Te", "2i", 0.267, 0.7038, 0.2239], ["Te", "2i", 0.3006, 0.1745, 0.8838]], "relaxed_in": "r²SCAN+rVV10", "starting_structure": "a calculated one from the Alexandria database"}, "ground_state": {"method": "r²SCAN+rVV10", "program": "dft", "energy_above_hull_meV_per_atom": 8, "magnetic_order": "none"}, "run_times": {"this_property": ["r²SCAN+rVV10 single point with electric field gradients (10 atoms, 120 k-points): 13 s on 16 vCPUs (Intel Xeon)."]}}